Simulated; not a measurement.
{"formula": "Li4MnNp3Se8", "space_group": "R-3m", "property": "Mössbauer parameters", "of": {"nucleus": "237Np"}, "method": {"name": "r²SCAN", "program": "dft", "known_error": "In our tests its isomer shifts missed 6 measured ones by 6 mm/s on average, of a range of 92."}, "notes": ["The parameters are for atoms at rest. They are calculated with harder PAW data than usual. Velocities are for the γ ray of 59.54 keV. The coupling is eQVzz, for the ground level's tabulated quadrupole moment Q of +3886 mb (Stone, IAEA, INDC(NDS)-0833, 2021).", "The isomer shift is against NpAl₂, from the density at the nucleus by a straight line that is fitted to the measured shifts of 6 sites. So few sites, of which only one is in a metal, make the known error itself unsure. The one of Np(VI) was missed by 16 mm/s when it was left out of the fit. We haven't compared this nucleus's calculated couplings with measured ones.", "Spin–orbit coupling is left out, which can move the gradients at and beside Np. In our tests it moved some heavy elements' by next to nothing, and Bi's in Bi₂Se₃ by over half.", "The gradients are those of the magnetic state, whose order, uneven filling of the orbitals or slight distortion can give a site a gradient or an asymmetry that the structure's symmetry forbids.", "The remaining notes are on the crystal's structure and ground state.", "A partly filled 5f shell has several states in r²SCAN, and a calculation can end in one that is up to 0.1 eV per atom above the lowest, with another gap and another ranking of the magnetic orders.", "The ground state's moments on neptunium are the spins alone, without the orbital moments that spin–orbit coupling brings. The real moments on neptunium, and their order, may be quite different, or they may vanish.", "Without a U, r²SCAN can turn an insulating sulfide or selenide with moments into a metal, as r²SCAN did GaV₄S₈ in our tests, though most such metals had no gap in HSE06 either.", "r²SCAN can give a metal moments that are too large, or that the real one lacks, and can choose the wrong order."], "caution": "The crystal's structure or ground state is in some doubt; see the notes after the results.", "values": {"sites": {"Np": {"isomer_shift_mm_per_s": 13, "quadrupole_coupling_mm_per_s": null}}}, "structure": {"cell": {"a": 8.12, "c": 19.513}, "sites": [["Li", "3a", 0, 0, 0], ["Li", "9e", 0.5, 0, 0], ["Mn", "3b", 0, 0, 0.5], ["Np", "9d", 0.5, 0, 0.5], ["Se", "6c", 0, 0, 0.2528], ["Se", "18h", 0.1619, 0.8381, 0.5839]], "relaxed_in": "r²SCAN", "starting_structure": "a calculated one from the Alexandria database"}, "ground_state": {"method": "r²SCAN", "program": "dft", "energy_above_hull_meV_per_atom": 13, "magnetic_order": "antiferromagnetic"}, "notes_on_the_results": {"notes": ["At Np the calculation gives a quadrupole coupling eQVzz of +17.48 mm/s, from Vzz = +8.93 at 38° to its shortest bond (to Se) and η = 0.60, with Vzz in 10²¹ V/m².", "No quadrupole coupling is given as a value, since the f shell may be partly filled, and this calculation can't be relied on for which of its orbitals are filled.", "No hyperfine field is given, since at Np it usually comes mostly from the 5f electrons' orbital moment, which needs spin–orbit coupling.", "The remaining notes are on the crystal's structure and ground state.", "The Mn ions lie on a symmetry axis and, by a rough count from the net moment, may have their d level partly filled, and no run started from a Jahn–Teller distortion that alternates from ion to ion. So r²SCAN could have missed a gap that needs such a distortion, or an order of the orbitals or charges.", "The ground state's Fermi level lies about 0.3 eV below a gap of about 0.8 eV, with 2 holes between them for every 32 atoms. r²SCAN puts the filled 5f levels of neptunium too high and the empty ones too low, which can close a gap."]}, "run_times": {"this_property": ["r²SCAN single point with electric field gradients, 2 runs (32 atoms, spin-polarised, 800 eV cutoff): 4.6 min (108 k-points) and 8.7 min (196 k-points) on 16 vCPUs (Intel Xeon)."]}}